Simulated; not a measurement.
{"formula": "K3Ag3Sb2", "space_group": "R-3m", "property": "refractive index and optical absorption", "method": {"name": "r²SCAN+rVV10 by independent particles, moved to HSE06's gap, without excitons, local fields, phonons or spin–orbit coupling", "program": "dft", "known_error": "In our tests on 54 crystals with direct gaps over 1.2 eV, it missed the refractive index measured below the gap by 3% on average, while Abbe numbers were about a quarter too high, and absorption near the edge was often only half the measured."}, "notes": ["If p, d or f levels of Sb form a band edge, spin–orbit coupling mixes them, which can shrink the spread between polarisations.", "The onsets share the error of HSE06's gap. In our tests on 80 compounds of Cu or Ag, HSE06 missed the measured gap by 0.35 eV on average, and was usually too narrow.", "Coordinates of k are in the reciprocal axes of the conventional cell.", "The remaining notes are on the crystal's structure and ground state.", "The gap in r²SCAN+rVV10 is typically 20 to 30% too narrow, by our tests.", "With spin–orbit coupling a gap in r²SCAN+rVV10 is usually too narrow, so it needn't be nearer the real one than the gap without."], "caution": "Some of these results are doubtful; see the notes after them.", "values": {"refractive_index_at_long_wavelengths": 2.94, "electronic_permittivity": 8.63, "refractive_index_at_589_nm": 3.92, "refractive_index_at_589_nm_by_polarisation": {"across c": 3.91, "along c": 3.96}, "birefringence_at_long_wavelengths": 0.088, "birefringence_at_589_nm": 0.058, "abbe_number": null, "onset_of_direct_absorption_at_1_per_μm_eV": 1.67, "onset_above_band_gap_eV": 0.01, "onset_of_direct_absorption_at_10_per_μm_eV": 2.12, "direct_absorption_at_589_nm_per_μm": 9.5, "efficiency_of_an_ideal_solar_cell_0.5_μm_thick_by_direct_absorption_percent": 29.0}, "structure": {"cell": {"a": 6.077, "c": 22.589}, "sites": [["K", "3a", 0, 0, 0], ["K", "6c", 0, 0, 0.4135], ["Ag", "9d", 0.5, 0, 0.5], ["Sb", "6c", 0, 0, 0.2585]], "relaxed_in": "r²SCAN+rVV10", "starting_structure": "a calculated one, made by putting other elements into a structure from the Materials Project or the Crystallography Open Database and relaxing it with the learned potential PET-OMat"}, "ground_state": {"method": "r²SCAN+rVV10", "program": "dft", "energy_above_hull_meV_per_atom": 0, "magnetic_order": "none"}, "notes_on_the_results": {"notes": ["Every transition is moved up by 0.31 eV, which makes the least direct gap 1.66 eV, as in HSE06. That is also its band gap.", "The transition across r²SCAN+rVV10's least direct gap, at the zone-boundary point k = (0, 0, 1.5), is allowed: its Kane energy 2|p|²/m is 4.24 eV, as a mean over polarisations (6.4 across c and 0.00 along c). That is summed over the 2 transitions within about 0.03 eV of the lowest.", "Some polarisation reaches 1 per μm at 1.66 eV, and at 2.18 eV all of them do, a spread of 0.52 eV. By axis, it is first reached at 1.66 eV across c and 2.18 eV along c.", "Up to 9 eV, the mean ε₂, smoothed by 0.1 eV, has peaks of 19 at 2.7 eV and 15 at 3.3 eV.", "Light of 589 nm lies above the direct gap, so the index there is the real part of a complex one, which we haven't tested and which can change fast with the wavelength. The mean index rises by 0.8178 from 656 to 486 nm, for an Abbe number of 3.6, which doesn't count, since the crystal absorbs at or near those wavelengths.", "Sunlight (AM1.5G) offers 23.8 mA/cm² above the band gap of 1.66 eV, of which a film 500 nm thick on a mirror, with no reflection at its front, absorbs 23.2. With only the radiative loss of a perfect absorber with that gap, a film's efficiency would be 29.0%.", "Spin–orbit coupling, which is left out, narrows the least direct gap by 0.15 eV, and may move the onsets by as much."]}, "run_times": {"this_property": ["HSE06 single point with band energies (8 atoms, 108 k-points, bands at 3 k-points): 20 s on 16 vCPUs (AMD EPYC).", "r²SCAN+rVV10 single point with independent-particle optics (8 atoms, 108 k-points, 100 bands, k·p interpolation between the k-points): 48 s on 4 vCPUs (Intel Xeon).", "r²SCAN+rVV10 single point with independent-particle optics (8 atoms, 108 k-points, 1 k-point for the optics, 14 empty bands): 25 s on 4 vCPUs (Intel Xeon).", "Together these used 10 vCPU-minutes."]}}